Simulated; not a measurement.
{"material": "Cmcm BaPd(010) on Pm-3n V₃Sn(100)", "family": "joints between two conductors", "design": {"substrate": "V3Sn", "film": "BaPd", "fit": 1}, "method": "One abrupt interface between two stoichiometric slabs in vacuum, at 0 K, with the film strained to the substrate. Indices are on the axes of each space group's standard setting. Each crystal was relaxed beforehand in r²SCAN+rVV10 in VASP. The learned potential PET-MAD ranked its faces and endings, and with D3 chose the arrangement, and but for magnetic metals and some other magnets set the film's thinning and inner displacements and each slab's far face, which DFT holds as they are. r²SCAN+rVV10 in our DFT code (PAW, 480 eV, dipole correction) relaxed up to 6 Å on each side of the interface, and the same atoms of each slab alone, for up to three pairs of endings. The values are those of the pair with the highest work of separation less the cost of its two cuts, which is the potential's less what the bare slabs gain in DFT.", "check_against_measurements": {"summary": "The works were compared with published values for 30 pairs. The 6 pairs of solid elements, whose values rest on estimated surface energies, were 0.27 J/m² off (root mean square), but the 24 of a metal on a carbide, nitride or boride, mostly measured as liquid drops and then raised by 28% (the median by which the solid metals' calculated surface energies exceed their liquids' measured surface tensions), were 1.3 J/m² too high on average, and their differences hardly beat predicting none (1.15 against 1.26 J/m²). The work functions of 41 faces, nearly all of elements, were 0.31 eV off, and 0.11 eV too low on average. Works between other compounds, and the distance, are unchecked. About a fifth of the library was added after this comparison: most of its magnets, ordered alloys and semimetals, every crystal of over 24 atoms, and those with Pr, Nd or a noble gas.", "properties": {"work of separation": {"bar": "missed, with an error in a change of 1.18 J/m², against a bar of 0.45 and 1.44 for predicting no change", "least_change_taken_as_resolved": "1.45 J/m²"}, "contact potential": {"bar": "missed, with an error in a change of 0.41 eV, against a bar of 0.30 and 0.82 for predicting no change", "least_change_taken_as_resolved": "0.45 eV"}}}, "warnings": ["Nothing tests whether the two crystals would react, or whether this interface could be grown. Other faces, endings or oxygen contents can give very different values."], "caution": "Some of these results are doubtful; see the notes after them.", "substrate": {"formula": "V3Sn", "space_group": "Pm-3n", "lattice_lengths_A": [4.928, 4.928, 4.928], "face": "(100)", "cells_in_the_ending": 1, "outer_planes_before_relaxing": "V₂Sn, V at 1.2 Å, V₂Sn at 2.5 Å", "bare_work_function_eV": 4.52}, "film": {"formula": "BaPd", "space_group": "Cmcm", "lattice_lengths_A": [4.395, 11.812, 4.611], "face": "(010)", "cells_in_the_ending": 1, "outer_planes_before_relaxing": "Ba, Pd at 0.8 Å, Pd at 2.5 Å", "note": "The lattice lengths are the unstrained crystal's, and the bare levels the strained film's.", "bare_work_function_eV": 2.13}, "fit": "5 cells of BaPd(010) on 4 of V₃Sn(100), with [201] along [010], in 97.1 Å² and 120 atoms; the film is strained by +0.3% and −4.4% in the plane and +3.4% along its normal", "values": {"work_of_separation_J_per_m2": 1.48, "shortest_distance_across_A": 2.56, "contact_potential_eV": -2.39}, "standard_errors": {"work_of_separation_J_per_m2": 0.06, "contact_potential_eV": 0.41}, "definitions": {"work_of_separation_J_per_m2": "The energy to part the interface into two relaxed slabs, with the film still strained.", "shortest_distance_across_A": "The shortest distance between an atom of the substrate and one of the film.", "contact_potential_eV": "The film's work function less the substrate's, on the bare faces that join.", "standard_errors": "Rough allowances for tied endings, a field in a slab, charge in r²SCAN's bands or a semimetal's gap on the k-mesh. They aren't statistical, and leave out the method's own error."}, "search": ["the learned potential PET-MAD, with D3's dispersion, relaxed 32 placings of 2 pairs of endings, and has a work of separation of 1.69 J/m² for this one", "V₃Sn ends, before relaxing and in one cell of its face, in V₂Sn, V at 1.2 Å, V₂Sn at 2.5 Å", "BaPd ends, before relaxing and in one cell of its face, in Ba, Pd at 0.8 Å, Pd at 2.5 Å"], "other_endings": ["in the same DFT with V₃Sn ending in V, V₂Sn at 1.2 Å, V at 2.5 Å, which ranks 0.00 J/m² behind: contact potential −1.58 eV and work of separation 1.37 J/m² (its joined cell's furthest atom, of Pd, moved 1.56 Å; less sure, for a rearranged joined cell)", "another pair of endings ties with the first, in this ranking or in the potential's alone, so its values could have come first"], "bonding": "shortest distance across 2.56 Å (Pd–V, the film's atom first); contacts within 1.17 times their covalent radii and 0.7 Å of both atoms' shortest: Pd–V 9.3 per nm² at 2.56–3.18 Å, Pd–Sn 3.1 per nm² at 2.81–2.90 Å, Ba–V 6.2 per nm² at 3.27–3.88 Å, Ba–Sn 4.1 per nm² at 3.36–3.48 Å", "structure": {"cell_A": [[9.855, 0.0, 0.0], [0.0, 9.855, 0.0], [0.0, 0.0, 35.84]], "symbols": "V V V Sn V V V Sn V V V Sn V V V Sn V V V Sn V V V Sn V V V Sn V V V Sn V V V Sn V V V Sn V V V Sn V V V Sn V V V Sn V V V Sn V V V Sn V V V Sn V V V Sn V V V Sn V V V Sn V V V Sn Ba Pd Pd Ba Ba Pd Pd Ba Ba Pd Pd Ba Ba Pd Pd Ba Ba Pd Pd Ba Ba Pd Pd Ba Ba Pd Pd Ba Ba Pd Pd Ba Ba Pd Pd Ba Ba Pd Pd Ba", "substrate_atoms": 80, "positions_from_the_learned_potential_A": [[9.83, 2.46, 6.5], [2.47, 1.41, 7.58], [2.47, 3.52, 7.57], [0.0, 9.85, 7.43], [0.01, 2.46, 8.69], [1.23, 0.0, 10.01], [3.71, 0.0, 10.01], [2.47, 2.47, 10.06], [0.01, 2.46, 11.26], [2.46, 1.23, 12.47], [2.46, 3.7, 12.47], [0.0, 0.0, 12.47], [0.01, 2.46, 13.7], [1.24, 0.02, 14.93], [3.69, 0.02, 14.92], [2.48, 2.48, 14.81], [0.06, 2.41, 16.24], [2.46, 1.15, 17.06], [2.55, 3.72, 17.1], [0.02, 9.74, 17.46], [9.83, 7.39, 6.5], [2.47, 6.33, 7.58], [2.47, 8.45, 7.57], [0.0, 4.93, 7.43], [0.01, 7.39, 8.69], [1.23, 4.93, 10.01], [3.71, 4.93, 10.01], [2.47, 7.39, 10.06], [0.01, 7.39, 11.26], [2.46, 6.16, 12.47], [2.46, 8.62, 12.47], [0.0, 4.93, 12.47], [0.02, 7.39, 13.71], [1.24, 4.93, 14.97], [3.71, 4.94, 14.99], [2.47, 7.41, 14.91], [9.82, 7.3, 16.21], [2.45, 6.35, 17.36], [2.46, 8.44, 17.48], [0.08, 4.85, 17.57], [4.9, 2.46, 6.5], [7.39, 1.41, 7.58], [7.39, 3.52, 7.57], [4.93, 9.85, 7.43], [4.94, 2.46, 8.69], [6.16, 0.0, 10.01], [8.64, 0.0, 10.01], [7.4, 2.47, 10.06], [4.94, 2.46, 11.26], [7.39, 1.23, 12.47], [7.39, 3.7, 12.47], [4.93, 0.0, 12.47], [4.96, 2.47, 13.7], [6.19, 0.0, 14.93], [8.63, 9.85, 14.97], [7.42, 2.46, 14.87], [4.93, 2.52, 16.21], [7.43, 1.24, 17.22], [7.38, 3.71, 17.21], [4.9, 0.02, 17.41], [4.9, 7.39, 6.5], [7.39, 6.33, 7.58], [7.39, 8.45, 7.57], [4.93, 4.93, 7.43], [4.94, 7.39, 8.69], [6.16, 4.93, 10.01], [8.64, 4.93, 10.01], [7.4, 7.39, 10.06], [4.94, 7.39, 11.26], [7.39, 6.16, 12.47], [7.39, 8.62, 12.47], [4.93, 4.93, 12.47], [4.93, 7.39, 13.71], [6.17, 4.93, 15.0], [8.65, 4.92, 15.01], [7.41, 7.39, 14.84], [4.98, 7.4, 16.2], [7.4, 6.16, 17.18], [7.37, 8.63, 17.19], [4.9, 5.0, 17.6], [7.87, 9.55, 29.34], [4.91, 8.57, 28.36], [5.9, 0.68, 26.75], [6.88, 7.58, 25.92], [6.21, 0.41, 23.17], [6.9, 7.18, 22.67], [7.99, 0.15, 19.53], [9.19, 7.17, 19.95], [5.9, 5.61, 29.34], [2.94, 4.62, 28.36], [3.93, 6.59, 26.75], [4.91, 3.64, 25.92], [3.81, 6.75, 23.39], [5.32, 4.8, 21.83], [6.96, 4.96, 19.53], [5.57, 2.25, 19.85], [3.93, 1.67, 29.34], [0.97, 0.68, 28.36], [1.96, 2.65, 26.75], [2.94, 9.55, 25.92], [1.54, 2.7, 23.58], [3.15, 9.63, 22.29], [4.08, 2.46, 22.51], [5.32, 7.75, 19.97], [1.96, 7.58, 29.34], [8.85, 6.59, 28.36], [9.85, 8.56, 26.75], [0.97, 5.61, 25.92], [0.04, 8.67, 23.19], [0.96, 5.81, 22.65], [2.32, 7.8, 20.11], [2.55, 4.68, 20.34], [9.84, 3.64, 29.34], [6.88, 2.65, 28.36], [7.87, 4.62, 26.75], [8.86, 1.66, 25.92], [8.02, 4.35, 22.8], [8.79, 1.5, 21.83], [8.8, 2.8, 19.11], [1.53, 1.09, 20.15]], "relaxed_positions_A": [[9.83, 2.46, 6.5], [2.47, 1.41, 7.58], [2.47, 3.52, 7.57], [0.0, 9.85, 7.43], [0.01, 2.46, 8.69], [1.23, 0.0, 10.01], [3.71, 0.0, 10.01], [2.47, 2.47, 10.06], [0.01, 2.46, 11.26], [2.46, 1.23, 12.47], [2.46, 3.7, 12.47], [0.0, 0.0, 12.47], [0.02, 2.46, 13.71], [1.24, 0.01, 14.95], [3.72, -0.0, 14.95], [2.49, 2.47, 14.82], [0.07, 2.42, 16.25], [2.47, 1.13, 17.09], [2.54, 3.7, 17.13], [0.03, 9.75, 17.47], [9.83, 7.39, 6.5], [2.47, 6.33, 7.58], [2.47, 8.45, 7.57], [0.0, 4.93, 7.43], [0.01, 7.39, 8.69], [1.23, 4.93, 10.01], [3.71, 4.93, 10.01], [2.47, 7.39, 10.06], [0.01, 7.39, 11.26], [2.46, 6.16, 12.47], [2.46, 8.62, 12.47], [0.0, 4.93, 12.47], [0.01, 7.39, 13.69], [1.23, 4.94, 15.0], [3.71, 4.94, 15.02], [2.47, 7.41, 14.89], [9.85, 7.3, 16.22], [2.46, 6.32, 17.34], [2.48, 8.49, 17.41], [0.07, 4.86, 17.6], [4.9, 2.46, 6.5], [7.39, 1.41, 7.58], [7.39, 3.52, 7.57], [4.93, 9.85, 7.43], [4.94, 2.46, 8.69], [6.16, 0.0, 10.01], [8.64, 0.0, 10.01], [7.4, 2.47, 10.06], [4.94, 2.46, 11.26], [7.39, 1.23, 12.47], [7.39, 3.7, 12.47], [4.93, 0.0, 12.47], [4.96, 2.46, 13.7], [6.17, 0.0, 14.94], [8.64, 9.86, 14.98], [7.41, 2.47, 14.87], [4.93, 2.52, 16.25], [7.45, 1.26, 17.26], [7.39, 3.71, 17.23], [4.94, 0.01, 17.43], [4.9, 7.39, 6.5], [7.39, 6.33, 7.58], [7.39, 8.45, 7.57], [4.93, 4.93, 7.43], [4.94, 7.39, 8.69], [6.16, 4.93, 10.01], [8.64, 4.93, 10.01], [7.4, 7.39, 10.06], [4.94, 7.39, 11.26], [7.39, 6.16, 12.47], [7.39, 8.62, 12.47], [4.93, 4.93, 12.47], [4.94, 7.39, 13.7], [6.14, 4.94, 15.01], [8.67, 4.93, 15.03], [7.41, 7.39, 14.86], [4.96, 7.41, 16.2], [7.4, 6.21, 17.24], [7.39, 8.59, 17.24], [4.91, 5.0, 17.62], [7.88, 9.46, 29.52], [4.92, 8.47, 28.54], [5.91, 0.59, 26.93], [6.89, 7.49, 26.1], [6.16, 0.4, 23.29], [6.92, 7.19, 22.74], [7.96, 0.17, 19.53], [9.25, 7.23, 20.06], [5.91, 5.52, 29.52], [2.95, 4.53, 28.54], [3.94, 6.5, 26.93], [4.92, 3.54, 26.1], [3.88, 6.67, 23.54], [5.38, 4.83, 21.79], [7.09, 5.0, 19.53], [5.59, 2.28, 19.89], [3.93, 1.57, 29.52], [0.98, 0.59, 28.54], [1.97, 2.56, 26.93], [2.95, 9.46, 26.1], [1.62, 2.6, 23.74], [3.13, 9.63, 22.41], [4.13, 2.53, 22.51], [5.31, 7.74, 20.03], [1.96, 7.49, 29.52], [8.86, 6.5, 28.54], [9.85, 8.47, 26.93], [0.98, 5.52, 26.1], [0.04, 8.59, 23.38], [0.98, 5.71, 22.88], [2.35, 7.89, 20.1], [2.47, 4.75, 20.44], [9.85, 3.55, 29.52], [6.89, 2.56, 28.54], [7.88, 4.53, 26.93], [8.86, 1.57, 26.1], [8.03, 4.3, 22.89], [8.77, 1.46, 21.85], [8.81, 2.79, 19.14], [1.54, 1.08, 20.23]], "largest_force_eV_per_A": 0.057}, "notes_on_the_results": {"warnings": ["The joined cell has rearranged, moving an atom of Pd in BaPd by 2.1 Å, and another search could end elsewhere.", "In the joined cell, through much of the slab of BaPd, some distances between neighbours have changed by about 0.7 Å beyond any strain, so it may no longer have the structure that is named."]}, "run_times": ["structure search with the learned potential PET-MAD and D3 (120 atoms): 395 s on 16 vCPUs (AMD EPYC).", "r²SCAN+rVV10 relaxation of a slab in our DFT code, 3 runs (40 to 120 atoms): 58 to 1,427 s each on 16 vCPUs (AMD EPYC).", "r²SCAN+rVV10 single point of a slab in our DFT code, 3 runs (40 to 120 atoms): 182 to 2,981 s each on 16 vCPUs (AMD EPYC, Intel Xeon).", "r²SCAN+rVV10 relaxation of a slab in our DFT code, 2 runs (80 atoms): 135 to 232 s each on 16 vCPUs (Intel Xeon).", "r²SCAN+rVV10 single point of a slab in our DFT code, 2 runs (80 atoms): 112 to 189 s each on 16 vCPUs (AMD EPYC)."]}